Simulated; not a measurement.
{"formula": "LiCa2SiN3", "space_group": "P2_1/c", "property": "Seebeck coefficient against doping and temperature", "of": {"carriers": "electrons"}, "method": {"name": "Boltzmann equation at a constant relaxation time, on HSE06's bands with spin–orbit coupling, as our own script fitted them to its levels and r²SCAN's", "program": "The DFT code and BoltzTraP2 26.3.1", "known_error": "In our only tests with gaps over 1 eV in r²SCAN, on three oxides and TiCoSb, whose gaps reach 2.2 eV, it fell short of all 14 measured coefficients, typically by a third. Our checks add no k-points between the lines that a note describes, so a value can occasionally be off by several times what they show, above all where many bands cross near an edge, as in a supercell."}, "notes": ["Each mass is that of one parabolic band with as many electrons and the same conductivity or Seebeck coefficient.", "The values without an axis are for grains of all orientations side by side. In so low a symmetry the axes are the conductivity's principal ones, which are found anew at each doping and temperature.", "While one sign of carrier conducts, the coefficient depends on how the relaxation time changes with energy, and not on its length. The second set of values has scattering in proportion to the density of states, which in doped crystals missed measurements by more, nearly always falling short, and sometimes had the wrong sign.", "The highest power factor is sought among the dopings of 10¹⁷ to 10²¹ per cm³ that give the coefficient the carriers' own sign, and leave the Fermi level within 0.5 eV of the gap.", "Doping only moves the Fermi level in the static crystal's bands, which is crude at 10²¹ per cm³. Phonon drag and polarons are left out, and whether the crystal can be so doped or so heated isn't calculated.", "The remaining notes are on the crystal's structure and ground state.", "The gap in r²SCAN is typically 20 to 30% too narrow, by our tests."], "structure": {"cell": {"a": 6.214, "b": 5.935, "c": 9.608, "beta": 95.21}, "sites": [["Li", "4e", 0.1698, 0.1365, 0.0861], ["Ca", "4e", 0.0863, 0.6913, 0.169], ["Ca", "4e", 0.4457, 0.1313, 0.8413], ["Si", "4e", 0.3469, 0.5989, 0.9246], ["N", "4e", 0.2362, 0.0254, 0.275], ["N", "4e", 0.2382, 0.6374, 0.4512], ["N", "4e", 0.3562, 0.069, 0.5797]], "relaxed_in": "r²SCAN", "starting_structure": "a calculated one from the Materials Cloud three-dimensional crystals database, as copied in the data set Massive Atomic Diversity"}, "values": {"net_doping_per_cm3": [1e+18, 1e+19, 1e+20, 1e+21], "seebeck_coefficient_microvolt_per_K": {"300 K": [-424, -246, -146, -55], "600 K": [-622, -427, -250, -106], "900 K": [-705, -507, -315, -146]}, "seebeck_coefficient_with_scattering_by_density_of_states_microvolt_per_K": {"300 K": [-338, -152, 16, 4], "600 K": [-480, -283, -94, 20], "900 K": [-559, -361, -166, -11]}, "seebeck_coefficient_by_axis_microvolt_per_K": {"best conducting": {"300 K": [-418, -237, -130, -73], "600 K": [-645, -450, -272, -127], "900 K": [-726, -528, -335, -159]}, "second": {"300 K": [-437, -260, -157, -44], "600 K": [-606, -411, -235, -93], "900 K": [-694, -496, -305, -139]}, "third": {"300 K": [-417, -243, -151, -40], "600 K": [-610, -414, -234, -79], "900 K": [-683, -485, -292, -122]}}, "conductivity_over_relaxation_time_1e18_per_ohm_m_s": {"300 K": [0.061, 0.56, 3.3, 16], "600 K": [0.026, 0.25, 2.2, 14], "900 K": [0.017, 0.17, 1.6, 12]}, "conductivity_over_relaxation_time_by_axis_1e18_per_ohm_m_s": {"best conducting": {"300 K": [0.074, 0.68, 3.8, 21], "600 K": [0.03, 0.3, 2.7, 20], "900 K": [0.022, 0.22, 2.2, 18]}, "second": {"300 K": [0.062, 0.57, 3.7, 17], "600 K": [0.028, 0.27, 2.3, 14], "900 K": [0.018, 0.17, 1.6, 12]}, "third": {"300 K": [0.047, 0.42, 2.5, 11], "600 K": [0.019, 0.18, 1.6, 8.7], "900 K": [0.012, 0.11, 1.1, 7.3]}}, "fermi_level_above_the_conduction_band_bottom_eV": {"300 K": [-0.05, 0.01, 0.09, 0.2], "600 K": [-0.22, -0.1, 0.02, 0.18], "900 K": [-0.42, -0.24, -0.06, 0.15]}, "conductivity_mass_in_electron_masses": {"300 K": [0.46, 0.51, 0.85, 1.8], "600 K": [1.1, 1.1, 1.3, 2.0], "900 K": [1.6, 1.6, 1.7, 2.3]}, "seebeck_mass_in_electron_masses": {"300 K": [0.58, 0.66, 1.3, 1.9], "600 K": [1.4, 1.4, 1.6, 1.9], "900 K": [1.7, 1.7, 1.8, 2.0]}, "highest_power_factor_over_relaxation_time_1e10_W_per_m_K2_s": {"300 K": 8.5, "600 K": 18, "900 K": 27}, "doping_at_that_power_factor_per_cm3": {"300 K": 3e+20, "600 K": 4e+20, "900 K": 7e+20}, "seebeck_coefficient_at_that_power_factor_microvolt_per_K": {"300 K": -109, "600 K": -154, "900 K": -166}, "gap_of_these_bands_eV": 4.01}, "ground_state": {"method": "r²SCAN", "program": "dft", "energy_above_hull_meV_per_atom": 49, "magnetic_order": "none"}, "notes_on_the_results": {"notes": ["The bands are r²SCAN's, corrected by a fit to HSE06's own levels at 48 k-points. Near the edges the fit misses a point that is left out of it by about 10 meV, on average.", "The bands have a gap of 4.01 eV, against a gap of 3.31 eV in r²SCAN with spin–orbit coupling.", "Within 0.3 eV of their bottom, the conduction bands have minima at Γ (one valley) and at a point near k = (0.3, 0, −0.27) (2 valleys, 0.10 eV higher). Here k is in the reciprocal axes of the conventional cell. Valleys with a barrier of under 15 meV between them count as one. Where two bands cross, the interpolation can make the crossing look like a valley.", "The sums count the calculated bands' states within 1.2 eV of the band edges, with BoltzTraP2's limit on the Fermi function's argument (fd._FD_XMAX) set to 60. For the second set, our script finds the mean squared velocity at each energy in bins of 0.005 meV, on up to eight randomly shifted k-meshes.", "BoltzTraP2 interpolated the bands from 698 k-points that symmetry leaves distinct, and misses further points near the edges by about 1 meV. The crystal's lattice planes lie up to 9.6 Å apart, so each k-point near a band edge was put on a line of 12 across the zone, at right angles to those planes. As a check, the sums were repeated with lines of half as many, and with a Fourier series that is smoother from one line to the next, each time with other random shifts. That changes the given tables of Seebeck coefficients and conductivities by 5% or less, with a coefficient's size taken as at least 86 μV/K and at most 500."]}, "run_times": {"this_property": ["r²SCAN+SOC single point with band energies, 7 runs (28 atoms, 24 k-points): from 22 s (bands at 6 k-points) to 1.9 min (bands at 84 k-points) on 16 vCPUs, summing to 6.4 min.", "Gaussian-process model of a hybrid's correction to the bands, 4 runs: 2 to 3 s each on 4 vCPUs (AMD EPYC), summing to 10 s.", "HSE06+SOC single point with band energies, 4 runs (28 atoms, 12 k-points, light settings): from 1.9 min (bands at 9 k-points) to 3.1 min (bands at 12 k-points) on 32 vCPUs (Intel Xeon), summing to 10 min.", "r²SCAN+SOC single point with band energies, 6 runs (28 atoms, 24 k-points): from 91 s to 3.6 min (both of those: bands at 78 k-points) on 16 vCPUs (Intel Xeon), summing to 15 min.", "BoltzTraP2, band interpolation and Boltzmann transport, 3 runs (28 atoms, 22 bands): from 24 s (440 irreducible k-points) to 32 s (698 irreducible k-points) on 4 vCPUs (AMD EPYC), summing to 88 s.", "BoltzTraP2, band interpolation and search for valleys (28 atoms, 22 bands, 234 irreducible k-points): 3 s on 4 vCPUs (AMD EPYC).", "Together these used 11 vCPU-hours."]}}